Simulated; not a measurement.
{"formula": "Ba6Bi2PS", "space_group": "P2_1/c", "property": "electric field gradients and quadrupole couplings", "method": {"name": "r²SCAN+rVV10", "program": "dft", "known_error": "In our tests on 74 crystals, none a known magnet or with a U, 83 quadrupole couplings lay typically 10% from the measured ones, but small ones can be far off, and in four salts with nearly degenerate d orbitals Fe's Mössbauer splittings were mostly 1.6 to 3 times too large."}, "notes": ["The gradients are for atoms at rest. Vzz is the tensor's principal value of largest size. A coupling is the size of eQVzz/h, for the isotope's tabulated quadrupole moment Q (Stone, IAEA, INDC(NDS)-0833, 2021, and for Bi arXiv:2503.19488). A site's number counts its element's sites in the structure's order. The gradients are calculated with harder PAW data than usual, which can change the gradients at elements other than Bi by about a tenth.", "Spin–orbit coupling is left out, which can move the gradients at and beside Bi. In our tests it moved some heavy elements' by next to nothing, and Bi's in Bi₂Se₃ by over half.", "At Ba1, Ba2, Ba3, P and S, a coarser mesh of k-points may change the gradient by up to a quarter, or by 0.04 × 10²¹ V/m² where it is small.", "The gradients are those of the magnetic state, whose order, uneven filling of the orbitals or slight distortion can give a site a gradient or an asymmetry that the structure's symmetry forbids. Where it makes a site's atoms differ, the largest is given. An NQR line leaves out the hyperfine field of that order, which would split it."], "caution": "Some of these results are doubtful; see the notes after them.", "structure": {"cell": {"a": 7.89, "b": 9.077, "c": 14.119, "beta": 123.77}, "sites": [["Ba", "4e", 0.1304, 0.0417, 0.2497], ["Ba", "4e", 0.2351, 0.6941, 0.0585], ["Ba", "4e", 0.3829, 0.1884, 0.0606], ["Bi", "4e", 0.2939, 0.0952, 0.7481], ["P", "2a", 0, 0, 0], ["S", "2d", 0.5, 0, 0.5]], "relaxed_in": "r²SCAN+rVV10", "starting_structure": "a calculated one from the Alexandria database"}, "values": {"sites": {"Ba1": {"Vzz_1e21_V_per_m2": 12.4, "asymmetry": 0.85, "isotope": "137Ba", "quadrupole_coupling_size_MHz": 70.5, "highest_NQR_line_MHz": 39.3}, "Ba2": {"Vzz_1e21_V_per_m2": -15.0, "asymmetry": 0.26, "isotope": "137Ba", "quadrupole_coupling_size_MHz": 85.3, "highest_NQR_line_MHz": 43.1}, "Ba3": {"Vzz_1e21_V_per_m2": -11.9, "asymmetry": 0.18, "isotope": "137Ba", "quadrupole_coupling_size_MHz": 68.0, "highest_NQR_line_MHz": 34.2}, "Bi": {"Vzz_1e21_V_per_m2": -12.1, "asymmetry": 0.47, "Vzz_axis": "at 14° to its shortest bond (to Ba)", "isotope": "209Bi", "quadrupole_coupling_size_MHz": 123, "highest_NQR_line_MHz": 20.2}, "P": {"Vzz_1e21_V_per_m2": -1.39, "asymmetry": 0.91}, "S": {"Vzz_1e21_V_per_m2": -1.5, "asymmetry": 0.92, "isotope": "33S", "quadrupole_coupling_size_MHz": 2.51, "highest_NQR_line_MHz": 1.42}}}, "ground_state": {"method": "r²SCAN+rVV10", "program": "dft", "energy_above_hull_meV_per_atom": 61, "magnetic_order": "ferromagnetic", "kind_of_order_is_decided_in_this_method": false}, "notes_on_the_results": {"notes": ["By Löwdin's projections, Bi's p orbital along the axis of Vzz holds 1.32 electrons, and the two across it 1.31 each on average. These counts move charge from anions to cations, so they compare only between sites with like neighbours, and to about 0.03 electron. In our tests an imbalance of under 0.2 electron followed the gradient poorly.", "Where the asymmetry is near 1, Vzz's sign and axis say little.", "The remaining notes are on the crystal's structure and ground state.", "DFT often gives a metal weak moments that the real one lacks, so this one's may not be real."]}, "run_times": {"this_property": ["r²SCAN+rVV10 single point with electric field gradients (20 atoms, 240 k-points, spin-polarised, 800 eV cutoff): 7.3 min on 32 vCPUs (Intel Xeon).", "r²SCAN+rVV10 single point with electric field gradients (20 atoms, 120 k-points, spin-polarised, 800 eV cutoff): 5.8 min on 16 vCPUs (AMD EPYC).", "r²SCAN+rVV10 single point (20 atoms, 120 k-points, spin-polarised): 3.2 min on 16 vCPUs (AMD EPYC).", "Together these used 6.3 vCPU-hours."]}}